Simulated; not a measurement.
{"formula": "AlCrF6", "space_group": "P-31c", "property": "band gap", "method": {"name": "HSE06, without phonons or spin–orbit coupling", "program": "dft", "known_error": "In our tests on 44 magnetic insulators of 3d metals, HSE06 missed the measured gap, mostly an edge of absorption, by 0.7 eV on average, and was usually too wide."}, "notes": ["Excitations within a partly filled d shell can absorb light far below this gap.", "The remaining notes are on the crystal's structure and ground state.", "r²SCAN+U can choose the wrong magnetic order, or give one to a crystal that really has none."], "caution": "The crystal's structure or ground state is in some doubt; see the notes after the results.", "values": {"band_gap_eV": 5.93, "gap_type": "indirect, but nearly direct", "valence_top_at": "L", "conduction_bottom_at": "M", "least_direct_gap_eV": 5.94, "least_direct_gap_at": "M", "sizes_of_the_largest_moments_within_atomic_spheres_μB": {"Cr": 2.44}}, "structure": {"cell": {"a": 4.729, "c": 8.723}, "sites": [["Al", "2c", "1/3", "2/3", 0.25], ["Cr", "2b", 0, 0, 0], ["F", "12i", 0.0354, 0.3463, 0.1279]], "relaxed_in": "r²SCAN+U (U = 1 eV on Cr)", "starting_structure": "a calculated one from the Alexandria database"}, "ground_state": {"method": "r²SCAN+U", "program": "dft", "energy_above_hull_meV_per_atom": 26, "band_gap_eV": 4.14, "magnetic_order": "antiferromagnetic", "kind_of_order_is_decided_in_this_method": false}, "notes_on_the_results": {"notes": ["The remaining notes are on the crystal's structure and ground state.", "Another structure of this formula, one from Alexandria in space group R-3, lies 20 meV per atom below the crystal.", "The magnetic order is undecided, since the lowest states are too close to rank with confidence.", "The gap depends on the order: in r²SCAN+U and on the same k-points, another state, with a net moment of 3.0 μB per formula unit, has a gap that is 0.31 eV narrower."]}, "run_times": {"this_property": ["HSE06 single point with band energies (16 atoms, 48 k-points, bands at 2 k-points, spin-polarised): 36 s on 16 vCPUs (AMD EPYC)."]}}